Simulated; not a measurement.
{"subject": "A step of wet etching: the Si–Br bond of Si(SiH₃)₃–Br, attacked in water by H₃PO₄, with 3 further water molecules", "context": "The cluster is a free molecule that stands for one site of silicon after a halogen's etch, with no lattice to hold it. The etchant is met in hot phosphoric acid. Clusters and etchants are crossed systematically, so this needn't be a workable etch, and one step's rate isn't a film's etch rate.", "cluster_smiles": "[SiH3][Si:1]([SiH3])([SiH3])[Br:2]", "etchant_smiles": "[OH:3]P(O)(O)=O", "numbered_atoms": "1 is the centre, 2 leaves it, and 3 or an atom like it attacks. Protons on N, O, S and halogens are free to move, so the names are of the starting forms.", "total_charge": 0, "method": {"search": "A learned potential (OrbMol-v2), with a correction for the solvent that we fitted to DFT, searched at random for the complexes, intermediates and saddles, with protons passing directly or by way of the other molecules. It kept only paths on which the named etchant breaks the named bond, though a water may bind the centre too, and which leave the cluster's other bonds whole. So an attack by another of the molecules, on another bond or on a capping group may be faster. Most of that search ran on a quicker network that we taught to copy the potential, which then refined the lowest. All structures are closed shells, so no path by way of radicals, or of the solid's own electrons and holes, was searched.", "structures_and_vibrations": "B3LYP-D4 in PySCF, in a C-PCM continuum of water with SMD's radii (but at least 2 Å for metals), then converged the lowest candidates, followed each saddle downhill to both its ends by relaxations in short steps, and gave the vibrations, by differences of its forces. Its basis is def2-SVP on H to F, and def2-TZVP on heavier atoms without the main groups' f functions, with diffuse functions on N, chalcogens and halogens. Every structure, vibration and energy here is from DFT or beyond. ", "energies": "Final energies are single points by PySCF, in the def2-TZVPD basis with density fitting, in SMD's continuum of water at 25 °C, with SMD18's radii for Br and I and at least 2 Å for each metal. Elements past Kr have def2's scalar-relativistic core potentials, and there is no other relativity, no spin–orbit coupling and no counterpoise correction. The second continuum is C-PCM, with 1.2 times the van der Waals radii (1.32 Å for H, and at least 2.4 Å for metals) and no surface tensions. The values in a vacuum are on the same structures. There most ions with two or more negative charges don't bind their last electrons, which only the basis holds in. CCSD(T) is a composite estimate of its basis limit in a vacuum, with ωB97M-V's solvation energy added: Hartree–Fock in quadruple zeta, MP2's correlation extrapolated from triple and quadruple zeta (both by PySCF), and Psi4's DLPNO-CCSD(T) less its local MP2 in triple zeta, with its normal cut-offs, but for a tight one on pairs and looser ones on triples. The bases are jun-cc-pV(n+d)Z for H, B to F and Al to Cl, cc-pwCVnZ for the d block, and aug-cc-pwCVnZ less its highest diffuse shell for the heavier p block, with core potentials from Cu on. The d block's outer cores and the heavier p block's d shells are correlated, and other cores are frozen. On 14 small reactions of ours, the local approximation was 0.014 eV (0.6% of their mean size) from canonical CCSD(T) on average, and at most 0.04 eV (3%), and bound every complex a little too weakly.", "charges_and_bond_orders": "Charges, Wiberg's bond orders (both in intrinsic atomic orbitals) and frontier levels are ωB97M-V's in SMD. Atoms are numbered by their lines in that point's own structure, and angles are in degrees.", "free_energies": "A free energy adds to each method's energy the zero-point and thermal terms of a rigid rotor and harmonic oscillator, with Grimme's free-rotor entropy for soft modes, at 1 mol/L. Each state is the lowest arrangement that was found for it, with no symmetry number or entropy of conformers, so values are for one bond. Changes of conformer and of hydrogen bonds, the moves of protons away from an intermediate's centre or within the reactants' and products' complexes, and a metal's uptake of water are all taken to be fast.", "barriers_and_rates": "The barrier is the largest rise in free energy along the path, from the separate reactants, their complex, or any intermediate that is reached before that rise's top. B3LYP-D4, with estimated thermal terms, judges which minima off the path are so reached. But where such a minimum seemed deep enough to raise the barrier, and its way in lay within about 30 kJ/mol of that top, ωB97M-V at 25 °C settles it for all methods. Every method's barrier is along the path that is lowest by ωB97M-V, which needn't be its own lowest. Rates are Eyring's, with no tunnelling or recrossing. The continuum is that of pure water at 25 °C at every temperature, which is a rough stand-in for a hot or concentrated bath, and its own entropy is counted in the energy. Bringing molecules together costs a gas's entropy here, so a barrier from the separate reactants probably grows too fast with temperature, by roughly 15 kJ/mol in 100 K, and these rates give no reliable activation energy."}, "known_errors": "These calculations missed their check against measurements, in every method. On 31 measured rates of molecules in water, ωB97M-V's barriers are 13 kJ/mol (17%) off on average, which is over a hundredfold in rate. It orders 49 of 53 clearly different pairs of molecules' rates rightly, but its differences are about as far off as the measured ones are large. Against 19 etch rates of Si, Ge and their compounds, each taken as one site's barrier, it's 27 kJ/mol (30%) off, and orders only 16 of 21 clear pairs rightly, so it doesn't predict selectivities. Its 22 activation energies are 30 kJ/mol (51%) too low on average. No molecule tested an oxidation, fluoride's attack on Si, or any bond of Si or Ge but Si–O, and nothing tested HfO₂, ZrO₂, a low-k film or any III–V compound but AlN. In our own tests, three new searches in place of the one, with an earlier and less thorough way of following them up, moved 102 barriers by 4 kJ/mol (6%) on average, 13 of them by over 10, and by at most 26. Converging and vibrating the structures again in a triple-zeta basis on every atom moved 21 smaller cases' barriers by 1.2 kJ/mol (1.4%) on average, and by at most 4. The forces leave out the grid's response. Adding it, on a finer grid, moved 34 structures' free energies by 0.3 kJ/mol on average (0.4% of a typical barrier), and by at most 3.", "separate_reactants": {"about": "The zero of every level is the cluster alone at 1 mol/L, and the etchant together with its waters at 1 mol/L, each in the continuum.", "cluster": {"centre": "Si2", "centre's_charge": 0.14, "centre's_neighbours": [{"atoms": "Si2–Br5", "group": "Br, which leaves", "length_ang": 2.303, "bond_order": 0.86, "charge": -0.32, "hydrogen_bonds_accepted": 0}, {"atoms": "Si2–Si1", "group": "SiH₃", "length_ang": 2.346, "bond_order": 0.97, "charge": 0.42, "angle_from_the_leaving_atom": 106}, {"atoms": "Si2–Si3", "group": "SiH₃", "length_ang": 2.346, "bond_order": 0.97, "charge": 0.42, "angle_from_the_leaving_atom": 106}, {"atoms": "Si2–Si4", "group": "SiH₃", "length_ang": 2.346, "bond_order": 0.97, "charge": 0.42, "angle_from_the_leaving_atom": 106}], "highest_filled_eV": -9.547, "lowest_empty_eV": 0.407}, "etchant_with_its_waters": {"molecules": "H₃PO₄ + 3 H₂O", "highest_filled_eV": -11.023, "imaginary_modes_counted_as_real_per_cm": ["14i"]}}, "mechanism": "associative: the centre takes a new group, and the bond breaks afterwards", "lowest_path_found": [{"point": "the reactants' complex", "molecules": "Si₄H₉Br + H₃PO₄ + 3 H₂O", "free_energy_at_25_C_kJ_per_mol": {"ωB97M-V": 23.4, "PBE0-D3(BJ)": 28.9, "r²SCAN-D4": 29.5, "LC-ωPBE-D3(BJ)": 26.0, "ωB97M-V in C-PCM": 23.4}, "energy_without_thermal_terms_by_ωB97M-V_kJ_per_mol": -40.3, "centre": "Si2", "centre's_charge": 0.17, "centre's_neighbours": [{"atoms": "Si2–Br5", "group": "Br, which leaves", "length_ang": 2.371, "bond_order": 0.74, "charge": -0.41, "hydrogen_bonds_accepted": 0}, {"atoms": "Si2–Si1", "group": "SiH₃", "length_ang": 2.349, "bond_order": 0.98, "charge": 0.42, "angle_from_the_leaving_atom": 100}, {"atoms": "Si2–Si3", "group": "SiH₃", "length_ang": 2.344, "bond_order": 0.97, "charge": 0.44, "angle_from_the_leaving_atom": 104}, {"atoms": "Si2–Si4", "group": "SiH₃", "length_ang": 2.342, "bond_order": 0.97, "charge": 0.45, "angle_from_the_leaving_atom": 102}]}, {"point": "saddle 1", "what": "Between the two ends of its descents, Si2–O10 forms.", "unstable_mode_per_cm": "60i", "that_mode_mostly_changes": ["Si2–O10", "Si2–Br5"], "free_energy_at_25_C_kJ_per_mol": {"ωB97M-V": 25.1, "PBE0-D3(BJ)": 30.3, "r²SCAN-D4": 31.9, "LC-ωPBE-D3(BJ)": 29.0, "ωB97M-V in C-PCM": 22.3}, "energy_without_thermal_terms_by_ωB97M-V_kJ_per_mol": -37.5, "centre": "Si2", "centre's_charge": 0.22, "centre's_neighbours": [{"atoms": "Si2–Br5", "group": "Br, which leaves", "length_ang": 2.479, "bond_order": 0.6, "charge": -0.51, "hydrogen_bonds_accepted": 0}, {"atoms": "Si2–Si1", "group": "SiH₃", "length_ang": 2.34, "bond_order": 0.97, "charge": 0.44, "angle_from_the_leaving_atom": 99}, {"atoms": "Si2–Si3", "group": "SiH₃", "length_ang": 2.34, "bond_order": 0.97, "charge": 0.44, "angle_from_the_leaving_atom": 97}, {"atoms": "Si2–Si4", "group": "SiH₃", "length_ang": 2.343, "bond_order": 0.98, "charge": 0.42, "angle_from_the_leaving_atom": 93}, {"atoms": "Si2–O10", "group": "O(P)", "length_ang": 2.219, "bond_order": 0.21, "charge": -1.0, "hydrogen_bonds_accepted": 0, "angle_from_the_leaving_atom": 176}]}, {"point": "intermediate 1", "what": "an adduct", "molecules": "Si₄H₁₂PO₄Br + 3 H₂O", "free_energy_at_25_C_kJ_per_mol": {"ωB97M-V": 6.3, "PBE0-D3(BJ)": 12.0, "r²SCAN-D4": 12.0, "LC-ωPBE-D3(BJ)": 10.2, "ωB97M-V in C-PCM": 0.3}, "energy_without_thermal_terms_by_ωB97M-V_kJ_per_mol": -59.4, "centre": "Si2", "centre's_charge": 0.35, "centre's_neighbours": [{"atoms": "Si2–Br5", "group": "Br, which leaves", "length_ang": 2.878, "bond_order": 0.26, "charge": -0.69, "hydrogen_bonds_accepted": 0}, {"atoms": "Si2–Si1", "group": "SiH₃", "length_ang": 2.337, "bond_order": 0.98, "charge": 0.42, "angle_from_the_leaving_atom": 81}, {"atoms": "Si2–Si3", "group": "SiH₃", "length_ang": 2.341, "bond_order": 0.98, "charge": 0.41, "angle_from_the_leaving_atom": 80}, {"atoms": "Si2–Si4", "group": "SiH₃", "length_ang": 2.34, "bond_order": 0.98, "charge": 0.41, "angle_from_the_leaving_atom": 80}, {"atoms": "Si2–O10", "group": "O(P)", "length_ang": 1.824, "bond_order": 0.47, "charge": -0.95, "hydrogen_bonds_accepted": 0, "angle_from_the_leaving_atom": 179}]}, {"point": "saddle 2", "what": "Between the two ends of its descents, Si2–Br5 breaks and H23 moves from O6 to O12.", "unstable_mode_per_cm": "450i", "that_mode_mostly_changes": ["O12–H23", "O6–H23"], "free_energy_at_25_C_kJ_per_mol": {"ωB97M-V": 14.8, "PBE0-D3(BJ)": 17.7, "r²SCAN-D4": 16.7, "LC-ωPBE-D3(BJ)": 14.8, "ωB97M-V in C-PCM": 15.9}, "energy_without_thermal_terms_by_ωB97M-V_kJ_per_mol": -49.4, "centre": "Si2", "centre's_charge": 0.35, "centre's_neighbours": [{"atoms": "Si2–Br5", "group": "Br, which leaves", "length_ang": 2.979, "bond_order": 0.2, "charge": -0.68, "hydrogen_bonds_accepted": 1}, {"atoms": "Si2–Si1", "group": "SiH₃", "length_ang": 2.348, "bond_order": 0.98, "charge": 0.41, "angle_from_the_leaving_atom": 78}, {"atoms": "Si2–Si3", "group": "SiH₃", "length_ang": 2.348, "bond_order": 0.97, "charge": 0.4, "angle_from_the_leaving_atom": 76}, {"atoms": "Si2–Si4", "group": "SiH₃", "length_ang": 2.348, "bond_order": 0.98, "charge": 0.41, "angle_from_the_leaving_atom": 86}, {"atoms": "Si2–O10", "group": "O(P)", "length_ang": 1.798, "bond_order": 0.51, "charge": -0.96, "hydrogen_bonds_accepted": 0, "angle_from_the_leaving_atom": 172}], "other_changing_bonds": [{"atoms": "O6–H23", "length_ang": 1.154, "bond_order": 0.47}, {"atoms": "O12–H23", "length_ang": 1.262, "bond_order": 0.36}]}, {"point": "the products' complex", "molecules": "Si₄H₁₂PO₄⁺ + Br⁻ + 3 H₂O", "free_energy_at_25_C_kJ_per_mol": {"ωB97M-V": -2.2, "PBE0-D3(BJ)": -9.6, "r²SCAN-D4": -14.0, "LC-ωPBE-D3(BJ)": -4.8, "ωB97M-V in C-PCM": -15.0}, "energy_without_thermal_terms_by_ωB97M-V_kJ_per_mol": -50.8, "centre": "Si2", "centre's_charge": 0.43, "centre's_neighbours": [{"atoms": "Si2–Br5", "group": "Br, which leaves", "length_ang": 7.635, "bond_order": 0, "charge": -0.75, "hydrogen_bonds_accepted": 3}, {"atoms": "Si2–Si1", "group": "SiH₃", "length_ang": 2.345, "bond_order": 0.98, "charge": 0.42}, {"atoms": "Si2–Si3", "group": "SiH₃", "length_ang": 2.352, "bond_order": 0.97, "charge": 0.4}, {"atoms": "Si2–Si4", "group": "SiH₃", "length_ang": 2.353, "bond_order": 0.97, "charge": 0.39}, {"atoms": "Si2–O10", "group": "O(P)", "length_ang": 1.721, "bond_order": 0.63, "charge": -0.94, "hydrogen_bonds_accepted": 0}]}], "barrier": {"at_25_C_kJ_per_mol": {"ωB97M-V": 25.1, "PBE0-D3(BJ)": 30.3, "r²SCAN-D4": 31.9, "LC-ωPBE-D3(BJ)": 29.0, "ωB97M-V in C-PCM": 23.4}, "range_over_the_methods_kJ_per_mol": 8.5, "that_range_as_percent_of_ωB97M-V's_barrier": 34, "by_ωB97M-V_it_runs": "from the separate reactants to saddle 1", "its_parts_by_ωB97M-V_kJ_per_mol": {"energy_in_a_vacuum": -30.9, "the_continuum": -6.6, "zero_point_energy": 6.3, "thermal_enthalpy": -1.0, "minus_T_times_entropy": 57.4}, "the_same_rise_by_the_structures'_B3LYP-D4_kJ_per_mol": 31.5}, "rates": [{"celsius": 25, "barrier_by_ωB97M-V_kJ_per_mol": 25.1, "log10_of_the_rate_per_second_with_1_mol_per_L_of_etchant": {"ωB97M-V": 8.4, "PBE0-D3(BJ)": 7.5, "r²SCAN-D4": 7.2, "LC-ωPBE-D3(BJ)": 7.7, "ωB97M-V in C-PCM": 8.7}, "log10_of_the_dilute_rate_constant_from_the_separate_reactants_by_ωB97M-V_L_per_mol_s": 8.4}, {"celsius": 80, "barrier_by_ωB97M-V_kJ_per_mol": 35.9, "log10_of_the_rate_per_second_with_1_mol_per_L_of_etchant": {"ωB97M-V": 7.6, "PBE0-D3(BJ)": 6.8, "r²SCAN-D4": 6.5, "LC-ωPBE-D3(BJ)": 7.0, "ωB97M-V in C-PCM": 7.9}}, {"celsius": 160, "barrier_by_ωB97M-V_kJ_per_mol": 51.5, "log10_of_the_rate_per_second_with_1_mol_per_L_of_etchant": {"ωB97M-V": 6.7, "PBE0-D3(BJ)": 6.1, "r²SCAN-D4": 5.9, "LC-ωPBE-D3(BJ)": 6.3, "ωB97M-V in C-PCM": 7.1}}], "net_reaction": {"about": "That bond's reaction with the neutral reagent, between separate molecules in the continuum with no explicit water, each at 1 mol/L but for water, which is pure. Against eight measured equilibria, ωB97M-V's net reactions are 28 kJ/mol (109%) too favourable for the four in which HF replaces a borate's OH, and 6 (47%) off on average for the rest.", "smiles": "O=P(O)(O)O + [SiH3][Si]([SiH3])([SiH3])Br >> Br + O=P(O)(O)O[Si]([SiH3])([SiH3])[SiH3]", "free_energy_at_25_C_kJ_per_mol": {"ωB97M-V": 26.6, "PBE0-D3(BJ)": 34.2, "r²SCAN-D4": 28.9, "LC-ωPBE-D3(BJ)": 25.0, "CCSD(T)": 28.7, "ωB97M-V in C-PCM": 22.3}, "energy_without_thermal_terms_by_ωB97M-V_kJ_per_mol": 22.5}, "other_saddles_or_held_points": {"about": "These are the structures' own B3LYP-D4 energies, with no thermal terms, above the reactants' complex. None is on the paths above.", "list": [{"between": ["the products' complex", "an adduct"], "is_a_saddle": true, "energy_kJ_per_mol": 41.9, "changing_bonds_ang": ["Si–Br 2.90", "O–H 1.19", "O–H 1.23"]}, {"between": ["the reactants' complex", "an adduct"], "is_a_saddle": true, "energy_kJ_per_mol": 43.7, "changing_bonds_ang": ["Si–Br 2.59", "Si–O 2.14", "O–H 1.38", "O–H 1.08"]}]}, "starts_in_the_search": 32558, "series": ["Si–Br, with H or SiH₃ on the centre, in which what changes is the number of SiH₃ groups on the centre", "Si(SiH₃)₃–Br with each etchant"], "structures_ang": {"the separate cluster": ["Si 1.921 -0.595 1.038", "Si -0.146 0.277 0.353", "Si -1.798 -1.371 0.111", "Si 0.032 1.670 -1.526", "Br -0.856 1.632 2.076", "H 1.742 -1.371 2.292", "H 2.877 0.517 1.278", "H 2.455 -1.486 -0.024", "H -1.923 -2.139 1.376", "H -3.098 -0.729 -0.208", "H -1.415 -2.291 -0.992", "H 0.496 0.867 -2.688", "H -1.294 2.265 -1.833", "H 1.008 2.754 -1.251"], "the reactants' complex": ["Si -0.952 2.537 1.270", "Si -1.769 0.731 2.531", "Si -3.678 -0.270 1.611", "Si -0.210 -0.723 3.504", "Br -2.608 1.907 4.410", "O -0.488 -0.298 -1.761", "P 0.118 -0.746 -0.380", "O -0.937 -0.832 0.657", "O 0.784 -2.163 -0.567", "O 1.260 0.257 -0.004", "O 1.378 -0.167 -3.609", "O 2.712 -2.244 -2.399", "O 2.195 1.780 -1.844", "H -0.925 2.247 -0.184", "H -1.854 3.698 1.495", "H 0.413 2.917 1.719", "H -3.791 0.056 0.166", "H -4.906 0.223 2.290", "H -3.625 -1.746 1.772", "H -0.688 -2.125 3.401", "H 1.117 -0.611 2.851", "H -0.038 -0.405 4.948", "H 0.160 -0.243 -2.533", "H 1.615 0.889 -0.730", "H 1.534 -2.212 -1.232", "H 1.931 -0.947 -3.366", "H 1.193 -0.233 -4.558", "H 2.810 -3.110 -2.829", "H 3.596 -2.023 -2.062", "H 1.689 2.604 -1.925", "H 1.965 1.250 -2.642"], "saddle 1": ["Si -3.950 -0.982 -0.683", "Si -2.107 -0.490 -2.038", "Si -1.692 1.753 -2.561", "Si -0.432 -2.124 -2.172", "Br -3.075 -1.132 -4.228", "O -0.095 1.777 1.397", "P -0.068 0.393 0.672", "O 0.128 -0.736 1.741", "O 1.138 0.358 -0.328", "O -1.346 0.197 -0.070", "O 1.645 2.131 3.247", "O 2.395 -0.505 3.007", "O 3.567 -0.135 0.567", "H -3.542 -1.921 0.396", "H -5.070 -1.603 -1.437", "H -4.455 0.264 -0.047", "H -0.287 2.115 -2.241", "H -1.939 2.071 -3.991", "H -2.587 2.607 -1.734", "H 0.615 -1.703 -3.140", "H -1.036 -3.390 -2.664", "H 0.213 -2.402 -0.864", "H 2.374 2.712 2.980", "H 0.982 -0.703 2.288", "H 2.065 0.187 0.027", "H 2.038 1.229 3.315", "H 0.617 1.951 2.119", "H 3.011 -0.494 2.236", "H 2.722 -1.173 3.629", "H 3.993 -0.865 0.087", "H 4.179 0.615 0.490"], "intermediate 1": ["Si -4.079 -0.563 -1.279", "Si -1.909 0.261 -1.554", "Si -0.487 -0.925 -2.986", "Si -1.620 2.579 -1.419", "Br -3.010 1.042 -4.096", "O 0.576 -1.633 1.047", "P 0.089 -0.182 0.775", "O 1.103 0.573 -0.114", "O -0.138 0.567 2.119", "O -1.255 -0.242 0.072", "O 1.847 0.496 3.804", "O 3.517 -0.060 0.114", "O 2.828 -1.596 2.300", "H -4.216 -1.210 0.059", "H -4.401 -1.587 -2.305", "H -5.082 0.530 -1.350", "H 0.477 -1.738 -2.188", "H -1.242 -1.865 -3.851", "H 0.309 -0.006 -3.838", "H -2.914 3.299 -1.525", "H -0.696 3.074 -2.471", "H -1.023 2.936 -0.098", "H 1.567 0.369 4.726", "H 2.123 0.313 -0.051", "H 0.630 0.572 2.786", "H 2.391 1.301 3.807", "H 1.462 -1.720 1.552", "H 3.489 -0.691 0.872", "H 3.834 -0.575 -0.646", "H 2.632 -0.936 3.005", "H 3.199 -2.380 2.734"], "saddle 2": ["Si 2.305 -0.623 -0.910", "Si 0.858 1.138 -0.349", "Si -1.422 1.484 -0.791", "Si 2.008 3.172 -0.574", "Br 0.703 1.130 -3.324", "O 0.325 -1.548 1.511", "P 0.342 -0.251 2.308", "O -1.008 0.044 2.995", "O 1.329 -0.365 3.523", "O 0.801 0.934 1.436", "O -3.046 -0.902 1.844", "O -1.383 -2.257 -0.043", "O -0.932 -1.795 -2.607", "H 1.652 -1.812 -1.504", "H 2.999 -1.059 0.336", "H 3.356 -0.131 -1.835", "H -2.106 0.393 -1.521", "H -1.592 2.758 -1.532", "H -2.123 1.645 0.516", "H 1.169 4.191 -1.256", "H 2.376 3.706 0.769", "H 3.262 2.991 -1.350", "H -0.483 -1.883 0.758", "H -1.870 -0.323 2.529", "H 2.278 -0.358 3.302", "H -3.613 -0.195 1.495", "H -2.681 -1.357 1.056", "H -1.503 -3.220 0.016", "H -1.179 -2.049 -1.012", "H -0.358 -2.496 -2.953", "H -0.464 -0.961 -2.833"], "the products' complex": ["Si 4.057 -1.613 1.313", "Si 2.373 -0.044 0.860", "Si 1.935 1.355 2.699", "Si 2.808 1.203 -1.087", "Br -4.632 0.284 -2.159", "O -0.988 0.521 0.755", "P -0.436 -0.703 0.001", "O -1.268 -1.973 0.236", "O -0.268 -0.411 -1.502", "O 0.964 -0.995 0.593", "O -3.411 1.085 0.765", "O -3.109 -2.514 -1.355", "O -1.582 1.370 -2.625", "H 4.224 -2.529 0.156", "H 5.327 -0.881 1.553", "H 3.707 -2.405 2.521", "H 1.234 0.579 3.755", "H 1.099 2.516 2.305", "H 3.231 1.850 3.232", "H 1.706 2.162 -1.350", "H 4.066 1.960 -0.856", "H 2.982 0.311 -2.262", "H -3.882 0.573 1.444", "H -3.609 -1.696 -1.601", "H -0.825 0.372 -1.955", "H -2.025 0.736 0.744", "H -3.837 0.838 -0.094", "H -2.058 -2.196 -0.435", "H -3.763 -3.107 -0.950", "H -1.485 2.226 -2.175", "H -2.536 1.125 -2.524"]}, "run_times": ["search by a learned potential (OrbMol-v2) plus a model of solvation, 3 runs (31 atoms): 776 to 960 s each on 32 vCPUs (AMD EPYC, Intel Xeon).", "convergence of saddles, with the descents to their ends, by B3LYP-D4 in C-PCM water, in PySCF, 11 runs (31 atoms): 487 to 3,313 s each on 16 vCPUs (AMD EPYC, Intel Xeon).", "relaxation of the lowest candidates by B3LYP-D4 in C-PCM water, in PySCF, 6 runs (31 atoms): 609 to 1,078 s each on 16 vCPUs (AMD EPYC, Intel Xeon).", "vibrations by B3LYP-D4 in C-PCM water, in PySCF, 5 runs (31 atoms): 1,274 to 1,490 s each on 32 vCPUs (AMD EPYC, Intel Xeon).", "def2-TZVPD single points in PySCF, in four functionals in SMD water, and in ωB97M-V also in C-PCM and a vacuum, 8 runs (31 atoms): 807 to 1,325 s each on 8 vCPUs (AMD EPYC, Intel Xeon).", "search by a learned potential (OrbMol-v2) plus a model of solvation, 3 runs (14 to 20 atoms): 31 to 474 s each on 16 vCPUs (AMD EPYC, Intel Xeon).", "relaxation of the lowest candidates by B3LYP-D4 in C-PCM water, in PySCF, 2 runs (14 to 20 atoms): 30 to 424 s each on 8 vCPUs (Intel Xeon).", "vibrations by B3LYP-D4 in C-PCM water, in PySCF, 3 runs (14 to 20 atoms): 174 to 410 s each on 16 vCPUs (AMD EPYC, Intel Xeon).", "relaxation of the lowest candidates by B3LYP-D4 in C-PCM water, in PySCF, 3 runs (2 to 17 atoms): 16 to 276 s each on 4 vCPUs (AMD EPYC).", "search by a learned potential (OrbMol-v2) plus a model of solvation, 2 runs (2 to 8 atoms): 18 to 161 s each on 4 vCPUs (AMD EPYC).", "vibrations by B3LYP-D4 in C-PCM water, in PySCF, 2 runs (2 to 8 atoms): 7 to 79 s each on 4 vCPUs (AMD EPYC).", "def2-TZVPD single points in PySCF, in four functionals in SMD water, and in ωB97M-V also in C-PCM and a vacuum, 5 runs (2 to 20 atoms): 16 to 465 s each on 4 vCPUs (AMD EPYC, Intel Xeon)."]}